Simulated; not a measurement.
{"property": "core-level binding energies and their shifts (XPS)", "surface": "bare NiSi(010), in the setting Pnma, whose b is the shortest axis", "species": "PCl3 (phosphorus trichloride), after a reaction on the surface. It is split into Cl2P (bonded to the surface's Ni and Si) and Cl (bonded to the surface's Si). Within the adsorbate 1 P–Cl bond opened.", "structure_from": "r²SCAN+rVV10 in our DFT code relaxed it, after a search with a learned potential. That search was for the whole adsorbate and met this product on the way, so other products may lie lower, and the barrier to it wasn't calculated. In that functional it lies at -3.32 eV from the clean slab and the free adsorbate.", "series": ["Core levels of the products of the adsorption of the compounds MCl3 on bare NiSi(010), in the setting Pnma, whose b is the shortest axis, changing the central atom M", "Core levels of the products of the adsorption of PCl3 on bare silicides and aluminides, changing the compound"], "slab": "The slab was cut from the bulk crystal, with 5 atomic layers. The lowest 2 are held at the bulk's places. Here its cell has 40 Ni, 40 Si, P and 3 Cl in all, on 1.13 nm², which makes 0.89 of the added species per nm². This five-layer slab takes a (1×2) distortion of up to 0.5 Å, which is calculated and not a measured one, and an adsorbate can change it. The clean face is metastable, as a rearranged form of a slab of 80 atoms lies about 0.1 eV lower in r²SCAN+rVV10.", "definition": "A binding energy is the energy that takes one electron out of that atom's core shell, with the other electrons relaxed and the nuclei held, as in the main line of an X-ray photoelectron spectrum (XPS). It counts from the Fermi level. For a shift from a gas, the clean face's work function is added. A shift is this line less the other, so that a positive one is a higher binding energy. Its initial-state part is the change in the depth of the shell's Kohn–Sham level without a hole, and its final-state part is the rest, which is negative where the hole is better screened. Satellites, multiplets and vibrations are left out.", "method": "Plane-wave PAW DFT in VASP 6.6.1, in r²SCAN, RPBE and PBEsol, all on that one structure, with a cutoff of 450 eV, real-space projectors, Gaussian smearing of 0.15 eV, a shifted 3×3 mesh, and the Coulomb kernel cut off across the vacuum. The PAW files are Ni, Si_GW, P_GW and Cl_GW. Each energy is the difference of two self-consistent total energies, with and without the hole (ΔSCF). The hole is spherical and has no spin, and the rest of the core is frozen. The runs have no spin. The electron goes to the Fermi level. Our own classical correction, for a charge and its mirror image with the calculated dipole, takes out the repulsion of the hole's periodic images. Charges are Bader's, from critic2, and count the hole's own. They're only a rough guide to a shift, since a hole makes its atom's basin swell, and the border between two atoms of one element moves easily. So a species' gain of Bader electrons overstates what the hole draws from the slab, most of all where its atom is bonded to the surface. A bond here is a distance within about 0.4 Å of the sum of two covalent radii.", "scale": "The calculation gives only differences, so each functional is made to match one measured line of each element, which no shift depends on: P 2p3/2 at 137.04 eV in PH3 gas (our estimate from the 136.87 eV of Perry et al., 1974, on a later calibration); Cl 2p3/2 at 207.39 eV in HCl gas (as given by Beach, 1985); Ni 2p3/2 at 852.8 eV from the Fermi level in NiAl (as given by Hsu et al., 1988); Si 2p3/2 at 107.1 eV in SiH4 gas (our estimate from the 107.3 eV that Ozaki et al., 2016 give for Si 2p, which we take for the doublet's centre).", "known_errors": "Our lab check was on faces of metals, clean and with atoms or small molecules. r²SCAN missed 19 measured shifts of the substrate's own top atoms by 0.07 eV on average, or 20% of their mean size (RPBE by 0.06 eV and PBEsol by 0.06 eV), and by 0.1 at most, and had the right sign in 15 of the 15 of 0.2 eV or more. It missed 34 binding energies by 0.20 eV on average, or 0.05% (RPBE by 0.26 eV and PBEsol by 0.27 eV), and by 0.7 at most. In a change of those from one species or surface to another it missed by 0.29 eV, or 23% of the changes' mean size. That met our own marks. It had no case like this one, with such a species on this sort of substrate, so these values' errors may be larger. The scale of Ni is set in a metallic crystal, and carries over to other materials less well. On such scales r²SCAN's binding energies of gases were off from measurements by -0.1 to +0.1 eV for Sn, -1.2 to -0.3 eV for Ti, -1.1 to -0.3 eV for Cr, +0.3 to +0.4 eV for Fe and +0.2 to +0.9 eV for Co (at most 0.3%), and no other element was tested. A distance between such a line and another element's has that error too, and shifts between like compounds should be surer. On the molecules by which we chose the PAW files, r²SCAN's shifts differed on average from those of all-electron PySCF, whose whole core relaxes, by 0.25 eV for P (7%; 6 molecules; 0.10 eV in the final-state part alone), 0.09 eV for Cl (3%; 7 molecules; 0.03 eV in the final-state part alone), 0.08 eV for Ni (8%; 3 molecules; 0.23 eV in the final-state part alone) and 0.18 eV for Si (7%; 6 molecules; 0.11 eV in the final-state part alone). In tests on Al, Cu or Ru, a line moved by 0.02 eV on average and 0.07 at most with the holes twice as far apart, at the same coverage (6 holes, in PBEsol); by 0.01 eV on average and 0.02 at most with a finer k-mesh (6 holes, in PBEsol); by 0.04 eV on average and 0.14 at most with a cutoff of 600 eV and exact projectors (6 holes, in r²SCAN). At the top of a tall species the holes' distance moved one by 0.11 eV. No thicker slab of a metal was tested. No shift of a surface species from a free molecule was checked against measurements, and such a one also has the error of the face's vacuum level. The lines are for this coverage, and include the field of the species in the other cells. In three PBEsol tests outside metals, a quarter of the coverage moved a line by 0.14 to 0.37 eV, or 14 to 27% of the species' change to the vacuum level. A line also depends on its structure: bonds 0.02 Å shorter moved one molecule's Hf 4f by 0.22 eV.", "substrate": {"about": "Its own lines are of a hole in a supercell of 96 atoms of the bulk crystal, at the slab's calculated lattice. The scales' crystals have lattices of their own, so even a pure metal's line can differ a little from the one that sets its scale.", "binding_energy_eV": {"Ni 2p3/2": {"r²SCAN": 853.74, "RPBE": 853.68, "PBEsol": 853.66}, "Si 2p3/2": {"r²SCAN": 99.57, "RPBE": 99.68, "PBEsol": 99.77}}, "clean_face's_work_function_eV": {"r²SCAN": 4.72, "RPBE": 4.54, "PBEsol": 4.73}, "work_function_with_the_species_in_r²SCAN_eV": 4.83}, "lines": [{"line": "P 2p3/2", "atom": "P1", "which_is": "P in Cl2P, bonded to 2 Cl, and to 2 Si of the surface", "atoms_like_it_with_itself": 1, "bond_lengths_ang": {"Cl": [2.06, 2.12], "surface Si": [2.31, 2.34]}, "height_over_the_clean_face's_outermost_heavy_atom_ang": 1.5, "binding_energy_eV": {"r²SCAN": 131.2, "RPBE": 131.1, "PBEsol": 131.16}, "shifts": [{"from": "free PCl3's P bonded to 3 Cl", "eV": {"r²SCAN": -3.93, "RPBE": -3.99, "PBEsol": -3.84}, "initial-state_part_in_r²SCAN_eV": -0.34, "final-state_part_in_r²SCAN_eV": -3.59}], "in_r²SCAN": {"bader_charge_without_and_with_the_hole_e": [0.27, -0.22], "species'_gain_of_bader_electrons_with_the_hole": 1.04, "correction_for_the_hole's_images_already_included_eV": 0.0}}, {"line": "Cl 2p3/2", "atom": "Cl2", "which_is": "Cl, bonded to Si of the surface", "atoms_like_it_with_itself": 1, "bond_lengths_ang": {"surface Si": [2.09]}, "height_over_the_clean_face's_outermost_heavy_atom_ang": 2.0, "binding_energy_eV": {"r²SCAN": 198.65, "RPBE": 198.65, "PBEsol": 198.66}, "shifts": [{"from": "free PCl3's Cl bonded to P", "eV": {"r²SCAN": -3.02, "RPBE": -3.11, "PBEsol": -2.99}, "initial-state_part_in_r²SCAN_eV": -0.7, "final-state_part_in_r²SCAN_eV": -2.32}], "in_r²SCAN": {"bader_charge_without_and_with_the_hole_e": [-0.76, -0.08], "species'_gain_of_bader_electrons_with_the_hole": 0.4, "correction_for_the_hole's_images_already_included_eV": -0.02}}, {"line": "Cl 2p3/2", "atom": "Cl3", "which_is": "Cl in Cl2P, bonded to P, and to Ni of the surface", "atoms_like_it_with_itself": 1, "bond_lengths_ang": {"P": [2.12], "surface Ni": [2.5]}, "height_over_the_clean_face's_outermost_heavy_atom_ang": 2.2, "binding_energy_eV": {"r²SCAN": 199.41, "RPBE": 199.36, "PBEsol": 199.39}, "shifts": [{"from": "free PCl3's Cl bonded to P", "eV": {"r²SCAN": -2.27, "RPBE": -2.4, "PBEsol": -2.26}, "initial-state_part_in_r²SCAN_eV": 0.59, "final-state_part_in_r²SCAN_eV": -2.86}], "in_r²SCAN": {"bader_charge_without_and_with_the_hole_e": [-0.5, 0.0], "species'_gain_of_bader_electrons_with_the_hole": 0.74, "correction_for_the_hole's_images_already_included_eV": -0.01}}, {"line": "Cl 2p3/2", "atom": "Cl4", "which_is": "Cl in Cl2P, bonded to P", "atoms_like_it_with_itself": 1, "bond_lengths_ang": {"P": [2.06]}, "height_over_the_clean_face's_outermost_heavy_atom_ang": 3.3, "binding_energy_eV": {"r²SCAN": 199.05, "RPBE": 199.01, "PBEsol": 199.03}, "shifts": [{"from": "free PCl3's Cl bonded to P", "eV": {"r²SCAN": -2.63, "RPBE": -2.75, "PBEsol": -2.63}, "initial-state_part_in_r²SCAN_eV": 0.04, "final-state_part_in_r²SCAN_eV": -2.67}], "in_r²SCAN": {"bader_charge_without_and_with_the_hole_e": [-0.51, 0.04], "species'_gain_of_bader_electrons_with_the_hole": 0.75, "correction_for_the_hole's_images_already_included_eV": -0.04}}, {"line": "Ni 2p3/2", "atom": "Ni5", "which_is": "surface Ni bonded to 4 Si, and to Cl of the species", "atoms_like_it_with_itself": 1, "bond_lengths_ang": {"Si": [2.23, 2.28, 2.3, 2.37], "species Cl": [2.5]}, "height_over_the_clean_face's_outermost_heavy_atom_ang": 0.1, "binding_energy_eV": {"r²SCAN": 852.85, "RPBE": 852.8, "PBEsol": 852.8}, "shifts": [{"from": "the substrate's own line", "eV": {"r²SCAN": -0.89, "RPBE": -0.88, "PBEsol": -0.86}, "initial-state_part_in_r²SCAN_eV": -0.88, "final-state_part_in_r²SCAN_eV": -0.01}], "in_r²SCAN": {"bader_charge_without_and_with_the_hole_e": [-0.37, 0.02], "correction_for_the_hole's_images_already_included_eV": 0.0}}, {"line": "Si 2p3/2", "atom": "Si6", "which_is": "surface Si bonded to 4 Ni and Si, and to Cl of the species", "atoms_like_it_with_itself": 1, "bond_lengths_ang": {"Ni": [2.25, 2.38, 2.4, 2.42], "Si": [2.49], "species Cl": [2.09]}, "height_over_the_clean_face's_outermost_heavy_atom_ang": 0.1, "binding_energy_eV": {"r²SCAN": 99.87, "RPBE": 99.92, "PBEsol": 100.03}, "shifts": [{"from": "the substrate's own line", "eV": {"r²SCAN": 0.3, "RPBE": 0.25, "PBEsol": 0.26}, "initial-state_part_in_r²SCAN_eV": 0.2, "final-state_part_in_r²SCAN_eV": 0.1}], "in_r²SCAN": {"bader_charge_without_and_with_the_hole_e": [0.9, 0.11], "correction_for_the_hole's_images_already_included_eV": 0.0}}, {"line": "Si 2p3/2", "atom": "Si7", "which_is": "surface Si bonded to 4 Ni and Si, and to P of the species", "atoms_like_it_with_itself": 2, "bond_lengths_ang": {"Ni": [2.26, 2.38, 2.38, 2.43], "Si": [2.46], "species P": [2.34]}, "height_over_the_clean_face's_outermost_heavy_atom_ang": 0.1, "binding_energy_eV": {"r²SCAN": 99.48, "RPBE": 99.55, "PBEsol": 99.67}, "shifts": [{"from": "the substrate's own line", "eV": {"r²SCAN": -0.09, "RPBE": -0.13, "PBEsol": -0.1}, "initial-state_part_in_r²SCAN_eV": -0.11, "final-state_part_in_r²SCAN_eV": 0.02}], "in_r²SCAN": {"bader_charge_without_and_with_the_hole_e": [0.55, -0.36], "range_of_the_like_atoms'_initial-state_shifts_from_this_one_eV": [0.0, 0.07], "correction_for_the_hole's_images_already_included_eV": 0.0}}], "agreement_of_the_functionals": {"shifts_whose_sign_they_agree_on": 6, "shifts_whose_sign_they_disagree_on": 0, "other_shifts_within_0.1_eV_of_zero_in_one_or_more": 1, "their_mean_span": "0.09 eV, or 5% of the shifts' mean size"}, "clean_face's_top_atoms'_binding_energies_in_r²SCAN_eV": ["Si bonded to 4 Ni and Si, 0.0 Å deep: 98.99", "Ni bonded to 4 Si, 0.0 Å deep: 852.90", "Si bonded to 5 Ni, 0.0 Å deep: 99.49", "Ni bonded to 5 Si, 0.1 Å deep: 852.82", "Ni bonded to 6 Si, 1.4 Å deep: 853.49", "Si bonded to 6 Ni and Si, 1.7 Å deep: 99.35", "Ni bonded to 6 Si, 2.0 Å deep: 853.55"], "structure": {"about": "In Å, with z along the outward normal. The atoms with lines are numbered, and the rest of the species and the slab's nearest atoms follow.", "cell_ang": [[10.179, 0.0, 0.0], [0.0, 11.095, 0.0], [0.0, 0.0, 20.0]], "atoms": ["P1 0.00 0.00 0.00", "Cl2 4.11 0.56 0.52", "Cl3 -1.15 -1.62 0.74", "Cl4 0.54 0.95 1.75", "Ni5 -0.55 -2.79 -1.39", "Si6 3.73 1.29 -1.41", "Si7 -1.33 1.29 -1.43", "Si 0.41 -3.75 -3.16", "Ni 2.01 2.73 -1.56", "Ni -3.04 2.76 -1.51", "Si -1.97 -1.97 -2.97", "Si 1.19 -1.29 -1.51", "Si -1.26 -5.05 -1.53", "Ni 2.16 0.31 -2.90", "Ni -2.94 0.26 -2.85", "Ni -0.49 3.51 -1.63", "Ni 4.59 3.52 -1.64", "Ni 4.70 -0.29 -2.96", "Ni -0.40 -0.32 -3.00", "Si 0.49 1.88 -2.98", "Si 5.61 1.90 -2.92", "Ni -3.04 -3.56 -1.63", "Ni 2.05 -3.45 -1.64", "Si -2.09 3.77 -3.21", "Si 3.00 3.79 -3.21", "Si -1.35 0.83 -4.73", "Si 3.75 0.84 -4.73", "Ni -0.48 -2.34 -4.78", "Si -3.92 -1.40 -1.57"]}, "run_times": ["the ground state of a slab in VASP, in PBEsol and then RPBE and then r²SCAN (84 atoms): 2,200 s on 16 vCPUs (Intel Xeon).", "a core hole of a slab in VASP, in PBEsol and then RPBE and then r²SCAN, 7 runs (84 atoms): 1,095 to 3,463 s each on 16 vCPUs (AMD EPYC, Intel Xeon)."]}